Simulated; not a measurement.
{"formula": "C12H36Cl2P4W", "space_group": "I-42m", "property": "relaxed structure and formation energy", "method": {"name": "r²SCAN+rVV10", "program": "dft", "known_error": "On molecular and organic crystals with hydrogen in our tests, none with a Hubbard U, it put 14 formation energies 0.1 eV per atom below their measured enthalpies, and made volumes 5% too small, on average. Its competing phases and elements may have used any of our builds. Put on one zero, their energies agreed within 0.13 meV per atom in nine of ten, but about one magnetic run in fifty ended in another state."}, "notes": ["The values with spin–orbit coupling rest on a further run, with no atom moved and the spins started along c. All the others leave it out.", "The hull is built from a list of measured and predicted phases of these elements, in the same method. Most of those were relaxed by a learned potential and then loosely by DFT, which in a few left the potential's cell as it was.", "Without a U, a chloride of W may be bound much too strongly: in our one test, r²SCAN+rVV10 made the formation energy of WCl₅ 25% more negative than its measured enthalpy (NIST-JANAF tables).", "In our tests the cohesive energies of 22 transition metals missed by 0.4 eV per atom on average, and a compound carries its elements' errors in proportion.", "The formation energy leaves out zero-point energy, which matters with so much hydrogen.", "The cohesive energy is relative to free atoms, and not to free molecules.", "An organic compound can lie far above the hull and still keep, since its bonds change only over high barriers.", "The groups are judged by their atoms' distances, and leave out bonds to metals.", "A label such as C1 counts that element's sites, in the structure's order.", "Our list of phases has no other structure of this formula, so none was compared.", "Without a U, the gap in r²SCAN+rVV10 of a compound with moments on an open d shell can be several times too narrow.", "With spin–orbit coupling a gap in r²SCAN+rVV10 is usually too narrow, so it needn't be nearer the real one than the gap without.", "The magnetic orders were compared without spin–orbit coupling, which is strong on W, and can change which is lowest.", "r²SCAN+rVV10 can choose the wrong magnetic order, or give one to a crystal that really has none."], "caution": "Some of these results are doubtful; see the notes after them.", "structure": {"cell": {"a": 9.37, "c": 11.925}, "sites": [["W", "2a", 0, 0, 0], ["C", "8i", 0.2295, 0.2295, 0.4159], ["C", "16j", 0.1287, 0.3371, 0.1193], ["P", "8i", 0.1833, 0.1833, 0.0345], ["H", "8i", 0.1508, 0.1508, 0.4436], ["H", "16j", 0.0547, 0.404, 0.0725], ["H", "16j", 0.0739, 0.2977, 0.1938], ["H", "16j", 0.0992, 0.2789, 0.6444], ["H", "16j", 0.1904, 0.3231, 0.8643], ["Cl", "4e", 0, 0, 0.2073]], "relaxed_in": "r²SCAN+rVV10", "before_relaxation": {"source": "a calculated one from the Materials Project", "space_group": "I-42m", "cell": {"a": 9.884, "c": 12.996}, "sites": [["W", "2a", 0, 0, 0], ["C", "8i", 0.2393, 0.2393, 0.4225], ["C", "16j", 0.1268, 0.3227, 0.1097], ["P", "8i", 0.176, 0.176, 0.0307], ["H", "8i", 0.165, 0.165, 0.4507], ["H", "16j", 0.0518, 0.3854, 0.0696], ["H", "16j", 0.0815, 0.2841, 0.181], ["H", "16j", 0.1155, 0.284, 0.6286], ["H", "16j", 0.1859, 0.3129, 0.8745], ["Cl", "4e", 0, 0, 0.1903]]}}, "values": {"formation_energy_eV_per_atom": -0.253, "energy_above_hull_meV_per_atom": 48, "cohesive_energy_eV_per_atom": 3.92, "band_gap_eV": 1.54, "gap_is_direct": false, "least_direct_gap_eV": 1.71, "density_g_per_cm3": 1.77, "volume_Å3_per_atom": 9.52, "magnetic_order": "ferromagnetic", "kind_of_order_is_decided_in_this_method": false, "net_moment_μB_per_formula_unit": 2.0, "formation_energy_with_spin_orbit_eV_per_atom": -0.251, "band_gap_with_spin_orbit_eV": 1.32, "covalent_groups_of_non_metals_per_formula_unit": {"C3H9P": 4}, "dimensions_of_bonding": 0, "is_polar": false, "nearest_neighbours_Å": {"C–H": 1.09, "C–P": 1.83, "W–P": 2.46, "W–Cl": 2.47}, "neighbours": {"W": "4 P at 2.46 Å and 2 Cl at 2.47 Å [WP₄Cl₂ octahedron, angles 80 to 100°]", "C1 and C2": "3 H at 1.09 Å and 1 P at 1.83 Å", "P": "3 C at 1.83 Å and 1 W at 2.46 Å", "H1, H2, H3, H4 and H5": "1 C at 1.09 Å", "Cl": "1 W at 2.47 Å"}, "lowest_mixture_of_other_formulas": [{"formula": "C4H12PCl", "space_group": "P6_3mc", "share_of_atoms": 0.654, "formation_energy_eV_per_atom": -0.318, "structure_is_by_analogy": true}, {"formula": "CH4", "space_group": "I-43m", "share_of_atoms": 0.273, "formation_energy_eV_per_atom": -0.258, "structure_is_from": "the Materials Project"}, {"formula": "WP2", "space_group": "Cmc2_1", "share_of_atoms": 0.054, "formation_energy_eV_per_atom": -0.423, "structure_is_from": "the Materials Project"}, {"formula": "C", "share_of_atoms": 0.018}], "energy_above_that_mixture_meV_per_atom": 48}, "notes_on_the_results": {"notes": ["DFT reaches this structure both by itself and after a learned potential has taken the relaxation's first steps. No distortion of lower symmetry was looked for, except any that an order of spins or orbitals brings, so the crystal may be unstable against one.", "Another state ties with parallel spins, which are shown by convention.", "The strongest bonds, judged by their lengths, form separate WC₁₂P₄H₃₆Cl₂ groups, and the shortest contact between those is H–H at 2.07 Å. Between atoms other than H it is C–C at 3.80 Å.", "The formation energy is relative to bcc W, graphite, black P (measured enthalpies usually start from red P or else from white P, which lies higher), H₂ molecules and Cl₂ molecules.", "The relaxed crystal is itself among the listed phases, one from the Materials Project, and the Materials Project or the COD lists a sample in its space group.", "The magnetic order is undecided, since the lowest states are too close to rank with confidence. The spins lie 8.9 Å or more apart and hardly couple, so they would be paramagnetic at all but the lowest temperatures.", "The gap depends on the order: in r²SCAN+rVV10 and on the same k-points, another state, with opposed spins and no net moment, has a gap that is 0.09 eV wider.", "The band gap runs from the top of the valence bands at Γ in the majority spin to the bottom of the conduction bands at the zone-boundary point k = (0.5, 0.5, 0) in the other. The least direct gap within one spin lies at the zone-boundary point k = (0.5, 0.5, 0). Here k is in the reciprocal axes of the conventional cell."]}, "run_times": {"relaxation_and_ground_state": ["The learned potential PET-MAD, first guess at the structure, which DFT may not use (55 atoms): 18 s on 4 vCPUs (Intel Xeon).", "r²SCAN+rVV10 single point, 11 runs: from 10 s (55 atoms, 16 k-points, spin-polarised, light settings) to 35 s (110 atoms, 32 k-points, spin-polarised, light settings) on 16 vCPUs (AMD EPYC), summing to 3.2 min.", "r²SCAN+rVV10 single point (55 atoms, 16 k-points, light settings): 13 s on 4 vCPUs (AMD EPYC).", "r²SCAN+rVV10 relaxation, 10 runs: from 11 s (55 atoms, 16 k-points, spin-polarised, 2 steps) to 53 s (110 atoms, 8 k-points, spin-polarised, 11 steps) on 16 vCPUs (AMD EPYC), summing to 4.2 min.", "r²SCAN+rVV10 single point with band energies, 3 runs (55 atoms, spin-polarised): from 20 s (16 k-points, bands at 11 k-points) to 50 s (72 k-points, bands at 38 k-points) on 16 vCPUs (AMD EPYC), summing to 95 s.", "r²SCAN+rVV10+SOC single point with band energies, 2 runs (55 atoms, 16 k-points): 20 s (bands at 11 k-points) and 22 s (with a search for the band edges over many further k-points) on 16 vCPUs (AMD EPYC).", "Together these used 2.6 vCPU-hours."]}}